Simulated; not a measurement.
{"material": "amorphous SiO₂/largely crystalline HfO₂ with an oxide layer of 75% Ge and 25% Pr", "family": "dipole layers between amorphous silica and largely crystalline hafnia", "design": {"dopant": "Ge", "codopant": "Pr", "share": 25}, "added_cations_1e14_per_cm2": {"Ge": 5.44, "Pr": 1.81}, "method": "Learned potentials made this structure. NEP89 quenched the two films, and PET-MAD relaxed them, and then, with every mass set to 25 u, melted the middle of the stack at 5000 K, held it at 3200 K for 4.5 ps, cooled it to 1400 K in 9 ps and then to 100 K, and relaxed it. r²SCAN in our DFT code at 500 eV (PAW, Γ point, dipole correction) then relaxed it for up to 12 steps, towards 0.12 eV/Å. Atoms tagged 0 stayed where the potentials put them, and those tagged 2 moved as one body. The undoped stacks' and crystalline oxides' values were calculated beforehand in our DFT code, with the same PAW files. A threshold shift is the vacuum step of a blank, which is the same stack with a layer of HfO₂, less this stack's. The learned potential is poor for open 4f shells, so it melted La in place of Pr, and only the DFT relaxation tells the two apart. There Pr is trivalent, with its 4f electrons held in the core, so their levels are left out of the gap.", "check_against_measurements": "This method missed its check: for six elements, differences between mean shifts were 0.32 V off, where 0.25 was allowed and predicting no change gives 0.44. That supports a large change's direction, and not its size. The other quantities are unchecked. No measured shift was compared for Ge. No measured shift was compared for Pr.", "limits": "There is no silicon channel, gate metal or fixed charge, and the layer was put at the interface by hand. The potentials have no explicit long-range electrostatics. PET-MAD's energies favour large dipoles more than r²SCAN's do, so it probably exaggerates differences between layers. The slab's free faces can set its gap. The melt's height is fixed by an assumed volume for each oxide, which the added thickness mostly repeats.", "note": "This is one small glass. Its step scatters from glass to glass by 0.6 to 1.2 V, depending on the layer, so only the mean of many is a prediction. A state's shares are as our DFT code divides it among the atoms, and another division would give other shares.", "caution": "Some of these results are doubtful; see the notes after them.", "zero_of_the_shifts": "The blank only adds HfO₂ to HfO₂, which should shift nothing, yet its vacuum step lies 0.26 ± 0.05 V from that of the stack with no layer, for an unknown cause. So the zero of these shifts is unsure by about that much, and those from the blank were mostly more negative than the measured ones. This layer's mean shift is negative from the blank and positive from the stack with no layer, so the calculation doesn't show which way it moves a threshold.", "threshold_shift_of_all_cells_V": {"mean": -0.194, "standard_error": 0.071, "cells": 126, "mean_from_the_stack_with_no_layer": 0.079}, "r2SCAN": {"vacuum_step_hafnia_less_silica_eV": 0.489, "slab_gap_eV": 3.049, "highest_filled_state_shares": {"O": 0.95, "Si": 0.0, "Hf": 0.05, "Ge": 0.0, "Pr": 0.0}, "lowest_empty_state_shares": {"O": 0.61, "Si": 0.14, "Hf": 0.05, "Ge": 0.16, "Pr": 0.04}, "threshold_shift_V": -2.049, "largest_force_left_eV_per_angstrom": 0.082, "dopants": {"Ge": {"effective_coordination_number": 4.18, "oxygen_bond_angstrom": 1.785, "share_of_its_oxygens_on_Si": 0.23, "share_of_its_oxygens_on_Hf": 0.68}, "Pr": {"effective_coordination_number": 6.34, "oxygen_bond_angstrom": 2.467, "share_of_its_oxygens_on_Si": 0.46, "share_of_its_oxygens_on_Hf": 0.46}}, "Si_O_Si_bridges": 43, "oxygens_on_one_Si": 10, "O_O_bonds": 0}, "structure_from_the_learned_potentials": {"cell_angstrom": [10.5, 10.5, 29.0], "elements": "O O Si O O O O Si Si O O Si O O O Si O O Si Si Si O O Si O O O Si O O Si Si O O O O O Si Si O O O Si Si O O Si O O Si O O O O O O O O O Si O Si Si O O O O Si Si O O Si O Hf O Hf O Hf Hf O O Hf Hf O O O O Hf O O O O O O O Hf O Hf O Hf O Hf O O Hf O O Hf O O O Hf O Hf O O O O O Hf O O O Hf O O O O Hf Hf O Hf Hf Hf O O O Hf O O O O O Hf O Ge O O O O O O Ge Ge O O Pr O Pr Ge Ge O O O O Ge O", "tags": "01110100010100111001001000001100110001001010111011101010000110101111011111221112112122221122211211111212211122222222111112111212122112122221122211111111111111111111111", "positions_angstrom": [[2.293, 9.936, 7.111], [5.286, 8.831, 12.829], [1.944, 5.77, 16.248], [2.386, 5.524, 10.753], [10.026, 10.475, 7.316], [10.272, 6.17, 12.031], [7.614, 9.796, 6.008], [3.198, 8.731, 6.517], [0.568, 2.601, 8.584], [3.538, 8.646, 10.404], [9.346, 1.275, 5.219], [3.641, 1.437, 11.026], [1.461, 1.271, 8.592], [9.196, 4.045, 5.351], [4.376, 3.703, 14.423], [6.574, 6.114, 9.71], [3.371, 9.73, 15.483], [6.15, 9.936, 8.163], [1.002, 10.329, 8.011], [7.079, 4.054, 11.668], [3.392, 6.002, 7.393], [3.493, 7.612, 7.67], [9.565, 0.92, 11.994], [0.441, 7.893, 5.716], [5.853, 1.203, 6.201], [0.282, 7.858, 7.358], [1.754, 5.787, 7.46], [6.083, 5.442, 6.658], [6.44, 4.58, 10.264], [3.829, 1.856, 12.559], [0.398, 6.431, 8.168], [9.341, 2.633, 6.14], [7.764, 5.342, 12.395], [3.44, 2.888, 10.258], [2.081, 8.043, 5.445], [0.166, 2.857, 7.042], [4.703, 9.292, 6.035], [2.831, 4.281, 9.662], [6.062, 10.117, 6.547], [10.09, 9.16, 5.135], [6.045, 3.224, 12.559], [6.029, 2.026, 8.662], [4.049, 3.495, 16.014], [9.2, 10.286, 5.911], [1.063, 9.406, 9.366], [1.33, 3.866, 9.186], [2.08, 9.317, 10.617], [9.614, 5.577, 7.573], [0.549, 10.499, 14.186], [4.956, 2.497, 13.526], [9.792, 2.155, 9.519], [6.267, 6.156, 8.102], [2.769, 7.001, 15.666], [4.55, 5.86, 6.192], [2.4, 0.36, 11.08], [10.116, 6.56, 5.205], [7.469, 5.895, 5.885], [5.995, 3.833, 6.662], [8.076, 2.392, 7.12], [6.192, 0.595, 9.373], [4.973, 0.619, 10.467], [9.087, 5.544, 5.996], [8.837, 1.67, 10.716], [3.85, 4.76, 8.363], [1.376, 8.127, 11.58], [0.446, 8.526, 16.495], [5.528, 6.983, 10.569], [1.105, 6.56, 11.102], [6.465, 2.39, 7.144], [8.253, 3.018, 11.336], [0.346, 6.668, 9.699], [8.618, 6.57, 11.739], [7.987, 9.633, 17.764], [6.552, 2.944, 18.506], [4.722, 0.424, 21.855], [8.214, 1.686, 23.434], [7.774, 4.593, 17.86], [1.252, 10.408, 19.68], [1.48, 10.29, 16.119], [6.46, 2.837, 23.863], [3.536, 7.06, 12.936], [4.776, 0.497, 19.698], [9.96, 4.272, 22.332], [9.817, 9.914, 20.166], [4.722, 5.674, 21.85], [9.967, 0.395, 23.808], [1.211, 0.429, 21.851], [4.716, 6.933, 23.431], [0.051, 3.591, 16.845], [8.08, 6.645, 10.184], [9.97, 8.087, 23.861], [8.218, 8.402, 22.048], [4.719, 8.401, 22.043], [6.502, 1.525, 20.01], [8.424, 9.536, 15.265], [4.715, 1.686, 23.434], [6.758, 7.0, 20.102], [5.406, 7.915, 19.115], [0.884, 1.841, 19.469], [4.328, 7.839, 14.679], [5.579, 1.23, 14.339], [1.212, 1.687, 23.433], [6.631, 4.2, 20.087], [1.211, 3.153, 22.042], [1.214, 6.937, 23.428], [2.088, 0.07, 17.881], [9.199, 6.962, 18.511], [6.966, 5.468, 16.13], [6.471, 0.396, 23.806], [4.714, 3.148, 22.039], [2.964, 5.644, 23.793], [9.967, 9.524, 22.335], [8.21, 5.679, 21.851], [2.963, 4.267, 22.329], [8.212, 3.152, 22.044], [1.206, 5.677, 21.848], [10.15, 0.822, 16.725], [1.306, 6.11, 17.766], [8.269, 7.112, 15.802], [8.039, 0.176, 19.657], [3.1, 9.93, 20.279], [2.964, 8.084, 23.859], [9.866, 4.501, 20.06], [2.085, 6.123, 19.845], [0.626, 5.588, 15.212], [6.465, 5.644, 23.807], [1.128, 8.2, 19.304], [6.464, 8.086, 23.865], [4.898, 0.483, 16.405], [6.47, 9.519, 22.337], [8.222, 0.429, 21.853], [10.168, 3.057, 18.692], [8.067, 5.648, 19.668], [6.463, 4.271, 22.334], [6.318, 9.568, 20.172], [9.962, 2.838, 23.861], [2.964, 0.395, 23.802], [8.216, 6.934, 23.435], [2.963, 2.836, 23.859], [3.54, 1.951, 16.044], [8.513, 1.413, 14.505], [1.217, 8.404, 22.037], [9.961, 5.645, 23.803], [2.968, 9.52, 22.334], [6.341, 7.247, 17.425], [0.181, 7.61, 18.003], [4.936, 9.73, 18.072], [5.458, 3.957, 16.779], [6.925, 1.295, 16.739], [5.948, 9.188, 15.524], [8.418, 4.529, 15.073], [7.615, 0.618, 10.247], [4.446, 7.802, 11.654], [8.498, 0.617, 16.226], [3.713, 7.04, 19.437], [4.791, 1.83, 18.219], [7.048, 10.138, 13.33], [2.825, 4.455, 16.461], [10.024, 7.804, 14.363], [10.075, 1.365, 13.683], [10.076, 4.075, 15.269], [0.213, 2.985, 14.0], [2.778, 4.43, 20.183], [8.51, 1.982, 18.746], [5.594, 6.39, 14.999], [7.34, 8.488, 16.507], [8.45, 7.93, 12.602]]}, "structure_after_r2SCAN": {"cell_angstrom": [10.5, 10.5, 29.0], "elements": "O O Si O O O O Si Si O O Si O O O Si O O Si Si Si O O Si O O O Si O O Si Si O O O O O Si Si O O O Si Si O O Si O O Si O O O O O O O O O Si O Si Si O O O O Si Si O O Si O Hf O Hf O Hf Hf O O Hf Hf O O O O Hf O O O O O O O Hf O Hf O Hf O Hf O O Hf O O Hf O O O Hf O Hf O O O O O Hf O O O Hf O O O O Hf Hf O Hf Hf Hf O O O Hf O O O O O Hf O Ge O O O O O O Ge Ge O O Pr O Pr Ge Ge O O O O Ge O", "tags": "01110100010100111001001000001100110001001010111011101010000110101111011111221112112122221122211211111212211122222222111112111212122112122221122211111111111111111111111", "positions_angstrom": [[2.293, 9.936, 7.111], [5.546, 8.773, 12.609], [2.338, 5.62, 15.943], [2.429, 5.484, 10.735], [10.026, 10.475, 7.316], [10.341, 6.048, 11.986], [7.614, 9.796, 6.008], [3.198, 8.731, 6.517], [0.568, 2.601, 8.584], [3.539, 8.61, 10.34], [9.346, 1.275, 5.219], [3.639, 1.388, 11.025], [1.461, 1.271, 8.592], [9.196, 4.045, 5.351], [4.81, 3.628, 14.226], [6.663, 6.062, 9.671], [3.809, 9.609, 15.179], [6.15, 9.936, 8.163], [1.002, 10.329, 8.011], [7.222, 3.968, 11.537], [3.392, 6.002, 7.393], [3.493, 7.612, 7.67], [9.685, 0.75, 11.824], [0.441, 7.893, 5.716], [5.853, 1.203, 6.201], [0.282, 7.858, 7.358], [1.754, 5.787, 7.46], [6.083, 5.442, 6.658], [6.659, 4.491, 10.099], [3.893, 1.758, 12.554], [0.398, 6.431, 8.168], [9.341, 2.633, 6.14], [7.776, 5.299, 12.301], [3.428, 2.846, 10.257], [2.081, 8.043, 5.445], [0.166, 2.857, 7.042], [4.703, 9.292, 6.035], [2.849, 4.243, 9.661], [6.062, 10.117, 6.547], [10.09, 9.16, 5.135], [6.128, 3.015, 12.188], [6.029, 2.026, 8.662], [4.484, 3.388, 15.81], [9.2, 10.286, 5.911], [1.071, 9.393, 9.359], [1.334, 3.857, 9.186], [2.092, 9.279, 10.612], [9.614, 5.577, 7.573], [0.911, 10.309, 13.858], [5.188, 2.345, 13.34], [9.76, 2.114, 9.417], [6.267, 6.156, 8.102], [3.174, 6.89, 15.478], [4.55, 5.86, 6.192], [2.39, 0.32, 11.083], [10.116, 6.56, 5.205], [7.469, 5.895, 5.885], [5.995, 3.833, 6.662], [8.076, 2.392, 7.12], [6.18, 0.596, 9.372], [4.923, 0.566, 10.39], [9.087, 5.544, 5.996], [8.902, 1.612, 10.672], [3.85, 4.76, 8.363], [1.404, 8.068, 11.588], [0.88, 8.381, 16.214], [5.529, 6.853, 10.466], [1.159, 6.496, 11.081], [6.465, 2.39, 7.144], [8.488, 2.995, 11.359], [0.394, 6.675, 9.691], [8.689, 6.508, 11.694], [8.511, 9.512, 17.404], [7.054, 2.725, 18.176], [5.298, 0.123, 21.507], [8.79, 1.385, 23.086], [8.246, 4.415, 17.519], [1.809, 10.157, 19.363], [1.912, 10.143, 15.843], [7.036, 2.536, 23.514], [3.701, 7.041, 12.825], [5.325, 0.255, 19.391], [10.537, 3.97, 21.983], [10.371, 9.655, 19.808], [5.298, 5.373, 21.501], [10.544, 0.094, 23.46], [1.787, 0.128, 21.502], [5.292, 6.632, 23.083], [0.507, 3.395, 16.431], [8.144, 6.646, 10.141], [10.546, 7.786, 23.512], [8.794, 8.101, 21.699], [5.295, 8.1, 21.694], [7.047, 1.285, 19.668], [8.861, 9.393, 14.962], [5.291, 1.385, 23.086], [7.213, 6.686, 19.781], [5.866, 7.665, 18.863], [1.375, 1.581, 19.102], [4.709, 7.734, 14.495], [5.923, 1.1, 14.065], [1.788, 1.385, 23.084], [7.212, 3.923, 19.776], [1.787, 2.852, 21.693], [1.79, 6.636, 23.079], [2.635, -0.125, 17.548], [9.642, 6.835, 18.242], [7.402, 5.329, 15.836], [7.047, 0.094, 23.457], [5.29, 2.847, 21.691], [3.54, 5.343, 23.445], [10.543, 9.222, 21.986], [8.786, 5.378, 21.502], [3.539, 3.966, 21.98], [8.788, 2.851, 21.695], [1.782, 5.376, 21.499], [10.634, 0.66, 16.424], [1.656, 5.888, 17.443], [8.719, 6.956, 15.504], [8.594, -0.031, 19.358], [3.667, 9.637, 19.931], [3.541, 7.783, 23.511], [10.447, 4.26, 19.665], [2.552, 5.791, 19.488], [1.069, 5.454, 14.842], [7.041, 5.343, 23.459], [1.68, 8.001, 18.951], [7.041, 7.784, 23.516], [5.31, 0.33, 16.165], [7.046, 9.218, 21.988], [8.798, 0.127, 21.504], [10.703, 2.811, 18.291], [8.594, 5.408, 19.347], [7.039, 3.97, 21.985], [6.901, 9.31, 19.826], [10.538, 2.537, 23.512], [3.541, 0.094, 23.453], [8.792, 6.633, 23.087], [3.54, 2.534, 23.511], [3.984, 1.844, 15.808], [8.914, 1.299, 14.342], [1.793, 8.102, 21.689], [10.537, 5.344, 23.455], [3.544, 9.218, 21.986], [6.818, 7.097, 17.144], [0.64, 7.433, 17.719], [5.448, 9.508, 17.766], [5.894, 3.826, 16.558], [7.348, 1.136, 16.458], [6.395, 9.053, 15.241], [8.842, 4.402, 14.724], [7.594, 0.632, 10.263], [4.559, 7.805, 11.535], [8.942, 0.426, 16.019], [4.179, 6.731, 19.067], [5.254, 1.624, 17.954], [7.414, 10.007, 13.154], [3.243, 4.335, 16.217], [10.447, 7.754, 14.095], [10.42, 1.199, 13.453], [10.499, 3.945, 14.891], [0.585, 2.829, 13.602], [3.312, 4.138, 19.811], [9.035, 1.76, 18.379], [5.995, 6.278, 14.759], [7.788, 8.325, 16.207], [8.635, 7.892, 12.502]]}, "notes_on_the_results": {"known_limit": "Where our DFT code holds a lanthanide's 4f shell in the core, it uses pslibrary's PAW files with an added f projector. That projector was set by agreement with VASP, so a repeat in VASP isn't wholly independent. "}, "run_times": ["melt and quench of 2 cells with the learned potential PET-MAD, 64 runs (167 atoms): 2,354 to 7,652 s each on 4 vCPUs (AMD EPYC, Intel Xeon).", "r²SCAN relaxation in our DFT code, 128 runs (167 atoms): 115 to 1,089 s each on 16 vCPUs (AMD EPYC, Intel Xeon).", "HSE06 single point in our DFT code, 4 runs (167 atoms): 449 to 905 s each on 16 vCPUs (AMD EPYC, Intel Xeon)."]}